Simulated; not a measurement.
{"formula": "TiTaMoGa", "space_group": "P4mm", "property": "surface energy and work function", "of": {"face": "(0 0 1)", "terminations": ["Ti, with Mo at 1.46 Å beneath it as cut", "Ga, with Ta at 1.57 Å beneath it as cut"]}, "method": {"name": "r²SCAN on a slab", "program": "dft", "known_error": "In our r²SCAN tests, work functions were 0.2 eV too low on average and up to 0.7 (37 faces of 16 crystals), and five elements' mean surface energies within 21% of measurement; compounds' are untested."}, "notes": ["The surface stress is rough: in our test on one face of a metal, it went from 0.8 to 1.9 N/m with the mesh and the thickness.", "The cut breaks 37.2 Ti–Ga (2.76 Å), 9.3 Mo–Ga (2.95 Å) and 9.3 Ti–Ta (3.07 Å) bonds per nm², for the two new faces together.", "The slab's two sides differ, so its energy and stress are their means, and any pair of numbers is in the order of the terminations.", "The slab is bare and stoichiometric. A learned potential (PET-OMat) chose its cut and starting positions, from which r²SCAN relaxed it, with its middle held. A reconstruction may have been missed, and no other thickness was tried.", "The values leave out spin–orbit coupling."], "values": {"mean_surface_energy_J_per_m2": 1.9, "work_function_eV": [3.46, 4.15], "mean_tensile_surface_stress_averaged_over_directions_N_per_m": 2.9, "outer_atoms_move_out_from_slab_middle_A": [{"Ti": -0.05}, {"Ga": -0.12}]}, "structure": {"cell": {"a": 3.279, "c": 5.996}, "sites": [["Ti", "1a", 0, 0, 0], ["Ta", "1a", 0, 0, 0.4885], ["Mo", "1b", 0.5, 0.5, 0.2441], ["Ga", "1b", 0.5, 0.5, 0.7513]], "relaxed_in": "r²SCAN", "starting_structure": "a calculated one from the Alexandria database", "slab": {"atoms": 12, "thickness_A": 18.0, "surface_cell": {"a": 3.28, "b": 3.28, "gamma": 90.0}}}, "ground_state": {"method": "r²SCAN", "program": "dft", "energy_above_hull_meV_per_atom": 36, "magnetic_order": "none"}, "run_times": {"this_property": ["The learned potential PET-OMat, first guess at the structure, which DFT may not use (4 atoms): 11 s on 4 vCPUs (AMD EPYC).", "The learned potential PET-OMat, screening and relaxations of candidate slabs, 3 runs (at most 112 atoms): from 31 s (1 face) to 1.7 min (14 faces) on 16 vCPUs (AMD EPYC), summing to 2.8 min.", "r²SCAN relaxation in a fixed cell, 5 runs (cell with vacuum): from 11 s (12 atoms, 121 k-points, 4 steps) to 3.5 min (40 atoms, 36 k-points, 6 steps) on 16 vCPUs (Intel Xeon), summing to 9.6 min.", "r²SCAN single point, 4 runs: from 32 s (4 atoms, 3,179 k-points) to 72 s (12 atoms, 289 k-points, cell with vacuum) on 4 vCPUs (Intel Xeon), summing to 3.8 min.", "r²SCAN single point, 6 runs: from 23 s (8 atoms, 1,800 k-points) to 2.3 min (40 atoms, 90 k-points, cell with vacuum) on 16 vCPUs (Intel Xeon), summing to 7.5 min.", "Together these used 5.6 vCPU-hours.", "These runs were for 5 cuts of its faces together."]}}